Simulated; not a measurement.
{"formula": "Zr4RuN2", "space_group": "Cmcm", "property": "relaxed structure and formation energy", "method": {"name": "r²SCAN", "program": "dft", "known_error": "On compounds other than oxides and halides in our tests, it missed measured formation enthalpies by 0.06 eV per atom and volumes by 1.6% on average. Its competing phases and elements may have used any of our builds. Put on one zero, their energies agreed within 0.13 meV per atom in nine of ten, but about one magnetic run in fifty ended in another state."}, "notes": ["A learned potential took the relaxation's first steps, and DFT finished it. No distortion of lower symmetry was looked for, except any that an order of spins or orbitals brings, so the crystal may be unstable against one.", "The hull is built from a list of measured and predicted phases of these elements, in the same method. Most of those were relaxed by a learned potential and then loosely by DFT, which in a few left the potential's cell as it was.", "In our tests the cohesive energies of 22 transition metals missed by 0.4 eV per atom on average, and a compound carries its elements' errors in proportion.", "The states at the Fermi level are averaged over about 0.1 eV.", "A label such as Zr1 counts that element's sites, in the structure's order.", "The formation energy is relative to ω-Zr (lower in r²SCAN than its usual form), hcp Ru and N₂ molecules.", "Our list of phases has no other structure of this formula, so none was compared."], "structure": {"cell": {"a": 3.295, "b": 11.168, "c": 11.819}, "sites": [["Zr", "4a", 0, 0, 0], ["Zr", "4c", 0, 0.4277, 0.25], ["Zr", "8f", 0, 0.2681, 0.6083], ["Ru", "4c", 0, 0.1085, 0.25], ["N", "8f", 0, 0.3671, 0.0583]], "relaxed_in": "r²SCAN", "before_relaxation": {"source": "a calculated one from the Alexandria database", "space_group": "Cmcm", "cell": {"a": 3.31, "b": 11.239, "c": 11.888}, "sites": [["Zr", "4a", 0, 0, 0], ["Zr", "4c", 0, 0.4266, 0.25], ["Zr", "8f", 0, 0.2684, 0.6077], ["Ru", "4c", 0, 0.1083, 0.25], ["N", "8f", 0, 0.3668, 0.059]]}}, "values": {"formation_energy_eV_per_atom": -1.301, "energy_above_hull_meV_per_atom": 54, "cohesive_energy_eV_per_atom": 6.82, "band_gap_eV": 0.0, "states_at_fermi_level_per_eV_per_atom": 0.48, "unenhanced_sommerfeld_coefficient_mJ_per_K2_per_mol_of_atoms": 1.12, "density_g_per_cm3": 7.54, "volume_Å3_per_atom": 15.53, "magnetic_order": "none", "dimensions_of_bonding": 3, "is_polar": false, "nearest_neighbours_Å": {"Zr–N": 2.26, "Zr–Ru": 2.61}, "neighbours": {"Zr1": "4 N at 2.32 Å, 2 Ru at 3.19 Å and 12 Zr at 3.26 to 3.48 Å", "Zr2": "2 N at 2.36 Å (147° apart), 2 Ru at 2.61 Å and 10 Zr (4 at 3.21, 2 at 3.30 and 4 at 3.48 Å)", "Zr3": "3 N (1 at 2.26 and 2 at 2.31 Å), 2 Ru at 2.72 Å and 10 Zr at 3.07 to 3.35 Å", "Ru": "8 Zr (2 at 2.61, 4 at 2.72 and 2 at 3.19 Å)", "N": "6 Zr at 2.26 to 2.36 Å [NZr₆ octahedron, angles 84 to 96°]"}, "shortest_distances_of_other_pairs_Å": {"Ru–Ru": 3.3}, "lowest_mixture_of_other_formulas": [{"formula": "Zr2N", "space_group": "P4_2/mnm", "share_of_atoms": 0.429, "formation_energy_eV_per_atom": -1.38, "structure_is_from": "the Materials Project"}, {"formula": "ZrN", "space_group": "P6_3/mmc", "share_of_atoms": 0.286, "formation_energy_eV_per_atom": -1.953, "structure_is_from": "our own calculations"}, {"formula": "ZrRu", "space_group": "Pm-3m", "share_of_atoms": 0.286, "formation_energy_eV_per_atom": -0.72, "structure_is_from": "the Materials Project"}], "energy_above_that_mixture_meV_per_atom": 54}, "notes_on_the_results": {"notes": ["Through its 4 N, Zr1 shares edges with 4 Zr, and corners with 12 Zr (Zr–N–Zr 93 to 177°). Through its 2 N, Zr2 shares corners with 10 Zr (Zr–N–Zr 87 to 167°). Through its 3 N, Zr3 shares edges with 3 Zr, and corners with 9 Zr (Zr–N–Zr 87 to 177°). That count leaves out Ru.", "The ZrN in the mixture lies 16 meV per atom below a measured form, which is in space group Fm-3m (COD 1538058).", "No lower state came from starting with parallel spins."]}, "run_times": {"relaxation_and_ground_state": ["The learned potential PET-MAD, first guess at the structure, which DFT may not use (14 atoms): 12 s on 4 vCPUs (Intel Xeon).", "r²SCAN single point, 2 runs (14 atoms): 13 s (225 k-points, light settings) and 18 s (48 k-points, spin-polarised) on 4 vCPUs.", "r²SCAN single point, 3 runs (14 atoms): from 9 s to 11 s (both of those: 225 k-points, spin-polarised, light settings) on 16 vCPUs, summing to 30 s.", "r²SCAN relaxation (14 atoms, 192 k-points, 7 steps): 20 s on 16 vCPUs (AMD EPYC).", "r²SCAN single point with band energies (14 atoms, 192 k-points, bands at 206 k-points): 18 s on 16 vCPUs (AMD EPYC).", "Together these used 21 vCPU-minutes."]}}